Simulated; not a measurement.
{"formula": "BaCa2Al2Ge2", "space_group": "Immm", "property": "electric field gradients and quadrupole couplings", "method": {"name": "r²SCAN", "program": "dft", "known_error": "In our tests on 74 crystals, 83 quadrupole couplings of various elements lay typically 10% from the measured ones, and within 25% four times in five, though small ones can be far off."}, "notes": ["The gradients are for atoms at rest. Vzz is the tensor's principal value of largest size. A coupling is the size of eQVzz/h, for the isotope's tabulated quadrupole moment Q (Stone, IAEA, INDC(NDS)-0833, 2021)."], "caution": "Some of these results are doubtful; see the notes after them.", "values": {"sites": {"Ba": {"Vzz_1e21_V_per_m2": -6.9, "asymmetry": 0.21, "isotope": "137Ba", "quadrupole_coupling_size_MHz": 39.4, "highest_NQR_line_MHz": 19.8}, "Ca": {"Vzz_1e21_V_per_m2": -1.02, "asymmetry": 0.45, "isotope": "43Ca", "quadrupole_coupling_size_MHz": 1.0, "highest_NQR_line_MHz": 0.21}, "Al": {"Vzz_1e21_V_per_m2": -0.58, "asymmetry": 0.58, "Vzz_axis": "along c (towards a neighbouring Al)", "isotope": "27Al", "quadrupole_coupling_size_MHz": 2.07, "highest_NQR_line_MHz": 0.588}, "Ge": {"Vzz_1e21_V_per_m2": -2.21, "asymmetry": 0.73, "isotope": "73Ge", "quadrupole_coupling_size_MHz": 10.5, "highest_NQR_line_MHz": 1.67}}}, "structure": {"cell": {"a": 4.223, "b": 4.84, "c": 18.661}, "sites": [["Ba", "2a", 0, 0, 0], ["Ca", "4j", 0.5, 0, 0.1875], ["Al", "4i", 0, 0, 0.4285], ["Ge", "4j", 0.5, 0, 0.3522]], "relaxed_in": "r²SCAN", "starting_structure": "a calculated one from the Open Quantum Materials Database"}, "ground_state": {"method": "r²SCAN", "program": "dft", "energy_above_hull_meV_per_atom": 11, "magnetic_order": "none"}, "notes_on_the_results": {"notes": ["By Löwdin's projections, Al's p orbital along the axis of Vzz holds 0.75 electrons, and the two across it 0.74 each on average. These counts move charge from anions to cations, so they compare only between sites with like neighbours, and to about 0.03 electron. In our tests an imbalance of under 0.2 electron followed the gradient poorly.", "At Ba, Ca and Ge, a coarser mesh of k-points may change the gradient by up to a quarter, or by 0.04 × 10²¹ V/m² where it is small."]}, "run_times": {"this_property": ["r²SCAN single point with electric field gradients, 2 runs (7 atoms): 9 s (1,125 k-points) and 16 s (2,160 k-points) on 16 vCPUs (AMD EPYC).", "r²SCAN single point (7 atoms, 480 k-points): 20 s on 4 vCPUs (AMD EPYC).", "Together these used 8.0 vCPU-minutes."]}}